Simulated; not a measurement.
{"formula": "Ti2Rh3Ir3", "space_group": "Pmmm", "property": "relaxed structure and formation energy", "method": {"name": "r²SCAN", "program": "dft", "known_error": "On alloys and other crystals with few anions or none in our tests, it missed measured formation enthalpies by 0.05 eV per atom and volumes by 1.5% on average. Its competing phases and elements may have used any of our builds. Put on one zero, their energies agreed within 0.13 meV per atom in nine of ten, but about one magnetic run in fifty ended in another state."}, "notes": ["A learned potential took the relaxation's first steps, and DFT finished it. No distortion of lower symmetry was looked for, except any that an order of spins or orbitals brings, so the crystal may be unstable against one.", "The values with spin–orbit coupling rest on a further run, with no atom moved. All the others leave it out.", "The hull is built from a list of measured and predicted phases of these elements, in the same method. Most of those were relaxed by a learned potential and then loosely by DFT, which in a few left the potential's cell as it was.", "In our tests the cohesive energies of 22 transition metals missed by 0.4 eV per atom on average, and a compound carries its elements' errors in proportion.", "The states at the Fermi level are averaged over about 0.1 eV.", "A label such as Rh1 counts that element's sites, in the structure's order.", "The formation energy is relative to ω-Ti (lower in r²SCAN than its usual form), fcc Rh and fcc Ir.", "Our list of phases has no other structure of this formula, so none was compared."], "structure": {"cell": {"a": 3.832, "b": 3.844, "c": 7.662}, "sites": [["Ti", "2q", 0, 0, 0.2495], ["Rh", "1e", 0, 0.5, 0], ["Rh", "2t", 0.5, 0.5, 0.2494], ["Ir", "1b", 0.5, 0, 0], ["Ir", "1d", 0.5, 0, 0.5], ["Ir", "1g", 0, 0.5, 0.5]], "relaxed_in": "r²SCAN", "before_relaxation": {"source": "a calculated one from the Alexandria database", "space_group": "Pmmm", "cell": {"a": 3.863, "b": 3.872, "c": 7.722}, "sites": [["Ti", "2q", 0, 0, 0.2499], ["Rh", "1e", 0, 0.5, 0], ["Rh", "2t", 0.5, 0.5, 0.2497], ["Ir", "1b", 0.5, 0, 0], ["Ir", "1d", 0.5, 0, 0.5], ["Ir", "1g", 0, 0.5, 0.5]]}}, "values": {"formation_energy_eV_per_atom": -0.729, "energy_above_hull_meV_per_atom": 1, "cohesive_energy_eV_per_atom": 6.61, "band_gap_eV": 0.0, "states_at_fermi_level_per_eV_per_atom": 0.7, "unenhanced_sommerfeld_coefficient_mJ_per_K2_per_mol_of_atoms": 1.65, "density_g_per_cm3": 14.44, "volume_Å3_per_atom": 14.11, "magnetic_order": "none", "formation_energy_with_spin_orbit_eV_per_atom": -0.731, "band_gap_with_spin_orbit_eV": 0.0, "states_at_fermi_level_with_spin_orbit_per_eV_per_atom": 0.7, "dimensions_of_bonding": 3, "is_polar": false, "nearest_neighbours_Å": {"Rh–Ir": 2.71, "Rh–Rh": 2.71, "Ti–Ir": 2.71}, "neighbours": {"Ti": "6 Ir (4 at 2.71 and 2 at 2.72 Å) and 6 Rh at 2.71 Å [cuboctahedron]", "Rh1": "4 Rh at 2.71 Å, 4 Ti at 2.71 Å and 4 Ir at 2.71 Å [cuboctahedron]", "Rh2": "2 Rh at 2.71 Å, 6 Ir (4 at 2.71 and 2 at 2.72 Å) and 4 Ti at 2.71 Å [cuboctahedron]", "Ir1": "4 Ti at 2.71 Å and 8 Rh at 2.71 Å [cuboctahedron]", "Ir2": "4 Ti at 2.71 Å, 4 Ir at 2.71 Å and 4 Rh at 2.72 Å [cuboctahedron]", "Ir3": "4 Rh at 2.71 Å, 4 Ir at 2.71 Å and 4 Ti at 2.72 Å [cuboctahedron]"}, "shortest_distances_of_other_pairs_Å": {"Ti–Ti": 3.82}, "lowest_mixture_of_other_formulas": [{"formula": "TiRhIr2", "space_group": "P4/mmm", "share_of_atoms": 0.667, "formation_energy_eV_per_atom": -0.749, "structure_is_from": "OQMD"}, {"formula": "Ti2Rh5Ir", "space_group": "Pbam", "share_of_atoms": 0.333, "formation_energy_eV_per_atom": -0.692, "structure_is_from": "Alexandria"}], "energy_above_that_mixture_meV_per_atom": 1}, "notes_on_the_results": {"notes": ["The relaxed crystal is itself among the listed phases, one from Alexandria.", "No lower state came from starting with parallel or opposed spins."]}, "run_times": {"relaxation_and_ground_state": ["The learned potential PET-MAD, first guess at the structure, which DFT may not use (8 atoms): 13 s on 4 vCPUs (AMD EPYC).", "r²SCAN single point, 11 runs (8 atoms): from 8 s (320 k-points, light settings) to 21 s (800 k-points) on 4 vCPUs (AMD EPYC), summing to 2.4 min.", "r²SCAN single point, 2 runs (16 atoms, spin-polarised, light settings): 14 s (150 k-points) and 19 s (160 k-points) on 16 vCPUs (AMD EPYC).", "r²SCAN relaxation, 2 runs (8 atoms): 8 s (320 k-points, 5 steps) and 10 s (800 k-points, 3 steps) on 16 vCPUs (AMD EPYC).", "r²SCAN single point with band energies (8 atoms, 384 k-points, bands at 304 k-points): 9 s on 16 vCPUs (AMD EPYC).", "r²SCAN single point with density of states (8 atoms, 160 k-points, 1,280-point k-mesh for the density of states): 23 s on 4 vCPUs (AMD EPYC).", "r²SCAN+SOC single point with density of states (8 atoms, 160 k-points, 1,280-point k-mesh for the density of states): 27 s on 16 vCPUs (AMD EPYC).", "Together these used 35 vCPU-minutes."]}}